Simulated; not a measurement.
{"formula": "Mg2Zn3Sn", "space_group": "P6_3/mmc", "property": "plasma frequency and Fermi velocity", "method": {"name": "r²SCAN", "program": "The DFT code and BoltzTraP2 26.3.1", "known_error": "In our tests on 28 metals, its plasma frequencies missed the measured ones by 13% in the median and were mostly too high, most of all in the magnets Fe and FeSn, at 1.7 and 2.6 times the measured."}, "notes": ["BoltzTraP2 interpolated the bands from 8658 irreducible k-points. The sums over the Fermi surface are at 300 K, without spin–orbit coupling. The plasma frequency is Drude's, unscreened. All electrons are taken to have one mean free path λ, which isn't calculated. Correlations that make electrons heavier are left out.", "The remaining notes are on the crystal's structure and ground state.", "r²SCAN puts grey tin, the reference for Sn, about 0.1 eV per atom too far below white tin, the metal (against the real difference in Mehl et al., arXiv:2010.07168). So a metal's formation energy can be about 0.1 eV too high for each Sn atom, as our fit to measured intermetallics also finds, with a wide scatter. That changes its energy above the hull only where elemental Sn is a competing phase."], "caution": "The crystal's structure or ground state is in some doubt; see the notes after the results.", "structure": {"cell": {"a": 5.006, "c": 10.681}, "sites": [["Mg", "4f", "1/3", "2/3", 0.1017], ["Zn", "6h", 0.8319, 0.6638, 0.25], ["Sn", "2a", 0, 0, 0]], "relaxed_in": "r²SCAN", "starting_structure": "a calculated one from the Alexandria database"}, "values": {"plasma_frequency_eV": 5.99, "rms_fermi_velocity_1e5_m_per_s": 9.55, "resistivity_times_mean_free_path_1e-16_ohm_m2": 14.2, "lowest_plasma_frequency_eV": 4.73, "highest_plasma_frequency_eV": 7.94, "resistivity_times_mean_free_path_along_best_axis_1e-16_ohm_m2": 8.6, "resistivity_times_mean_free_path_along_worst_axis_1e-16_ohm_m2": 21.1}, "ground_state": {"method": "r²SCAN", "program": "dft", "energy_above_hull_meV_per_atom": 82, "magnetic_order": "none"}, "notes_on_the_results": {"notes": ["The plasma frequency is 4.73 eV in the ab plane and 7.94 along c, with a root mean square of 5.99. On their own k-mesh, these sums have 0.29 states per eV and atom at the Fermi level.", "The resistivity times λ is 21.1 × 10⁻¹⁶ Ω m² in the ab plane and 8.60 along c, with a harmonic mean of 14.2.", "The remaining notes are on the crystal's structure and ground state.", "The crystal's relaxation moved far from the starting structure."]}, "run_times": {"this_property": ["r²SCAN single point with band energies (12 atoms, 256 k-points, bands at 36 k-points): 21 s on 4 vCPUs (Intel Xeon).", "r²SCAN single point with band energies, 16 runs (12 atoms, 256 k-points): from 6 s (bands at 185 k-points) to 51 s (bands at 2,165 k-points) on 16 vCPUs, summing to 7.7 min.", "BoltzTraP2, band interpolation and Boltzmann transport, 6 runs (12 atoms, 4 bands): from 9 s (84 irreducible k-points) to 97 s (3,159 irreducible k-points) on 4 vCPUs (AMD EPYC), summing to 2.6 min.", "BoltzTraP2, band interpolation and Boltzmann transport (12 atoms, 4 bands, 8,658 irreducible k-points): 7.7 min on 32 vCPUs (Intel Xeon).", "Together these used 6.4 vCPU-hours."]}}